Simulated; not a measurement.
{"formula": "Fe4Pd15Bi", "space_group": "P4/mmm", "property": "relaxed structure and formation energy", "method": {"name": "r²SCAN", "program": "our DFT code", "known_error": "On magnetic metals in our tests, it missed measured formation enthalpies by 0.08 eV per atom and volumes by 2% on average. Its competing phases and elements may have used any of our builds. Put on one zero, their energies agreed within 0.13 meV per atom in nine of ten, but about one magnetic run in fifty ended in another state."}, "notes": ["A learned potential took the relaxation's first steps, and DFT finished it. No distortion of lower symmetry was looked for, except any that an order of spins or orbitals brings, so the crystal may be unstable against one.", "The values with spin–orbit coupling rest on a further run, with no atom moved and the spins started along c. All the others leave it out. In our tests on six compounds, our DFT code and VASP differed by 0.01 eV per atom on average in the coupling's effect on the formation energy.", "The hull is built from a list of measured and predicted phases of these elements, in the same method. Most of those were relaxed by a learned potential and then loosely by DFT, which in a few left the potential's cell as it was.", "In our tests the cohesive energies of 22 transition metals missed by 0.4 eV per atom on average, and a compound carries its elements' errors in proportion.", "Without spin–orbit coupling, which lowers free atoms of Tl, Pb, Bi and Po, the cohesive energy is too high.", "The states at the Fermi level are averaged over about 0.1 eV.", "A label such as Fe1 counts that element's sites, in the structure's order.", "Our list of phases has no other structure of this formula, so none was compared.", "r²SCAN puts the magnetic metals Cr, Fe and Co too low in energy beside many of their compounds, so one that has been made can seem unstable, most of all where that element is among its competing phases. In our tests, the formation energies of CoSb, Co₂P, Zr₂Co, HfCo₂, FeGe, FeSi and Cr₃Si lay about 0.1 to 0.2 eV per atom above measured ones, but those of Pt's alloys with Cr or Fe (CrPt₃, FePt, FePt₃ and Fe₃Pt) lay about as far below.", "r²SCAN can give a metal moments that are too large, or that the real one lacks, and can choose the wrong order."], "caution": "Some of these results are doubtful; see the notes after them.", "structure": {"cell": {"a": 3.92, "c": 19.468}, "sites": [["Fe", "2g", 0, 0, 0.2091], ["Fe", "2g", 0, 0, 0.4027], ["Pd", "1c", 0.5, 0.5, 0], ["Pd", "2e", 0, 0.5, 0.5], ["Pd", "2h", 0.5, 0.5, 0.2084], ["Pd", "2h", 0.5, 0.5, 0.403], ["Pd", "4i", 0, 0.5, 0.1119], ["Pd", "4i", 0, 0.5, 0.3059], ["Bi", "1a", 0, 0, 0]], "relaxed_in": "r²SCAN", "before_relaxation": {"source": "a calculated one from the Alexandria database", "space_group": "P4/mmm", "cell": {"a": 3.965, "c": 19.503}, "sites": [["Fe", "2g", 0, 0, 0.2099], ["Fe", "2g", 0, 0, 0.4018], ["Pd", "1c", 0.5, 0.5, 0], ["Pd", "2e", 0, 0.5, 0.5], ["Pd", "2h", 0.5, 0.5, 0.2082], ["Pd", "2h", 0.5, 0.5, 0.4031], ["Pd", "4i", 0, 0.5, 0.1117], ["Pd", "4i", 0, 0.5, 0.3059], ["Bi", "1a", 0, 0, 0]]}}, "values": {"formation_energy_eV_per_atom": -0.163, "energy_above_hull_meV_per_atom": 12, "cohesive_energy_eV_per_atom": 4.28, "band_gap_eV": 0.0, "states_at_fermi_level_per_eV_per_atom": 0.42, "unenhanced_sommerfeld_coefficient_mJ_per_K2_per_mol_of_atoms": 0.99, "density_g_per_cm3": 11.26, "volume_Å3_per_atom": 14.96, "magnetic_order": "ferromagnetic", "kind_of_order_is_decided_in_this_method": false, "net_moment_μB_per_formula_unit": 18.04, "formation_energy_with_spin_orbit_eV_per_atom": -0.151, "band_gap_with_spin_orbit_eV": 0.0, "states_at_fermi_level_with_spin_orbit_per_eV_per_atom": 0.44, "dimensions_of_bonding": 3, "is_polar": false, "nearest_neighbours_Å": {"Fe–Pd": 2.72, "Pd–Pd": 2.72, "Pd–Bi": 2.77}, "neighbours": {"Fe1 and Fe2": "12 Pd at 2.72 to 2.77 Å [cuboctahedron]", "Pd1": "4 Bi at 2.77 Å and 8 Pd at 2.93 Å [cuboctahedron]", "Pd2, Pd3 and Pd4": "8 Pd at 2.72 to 2.77 Å and 4 Fe at 2.73 to 2.77 Å [cuboctahedron]", "Pd5": "8 Pd (2 at 2.72, 4 at 2.77 and 2 at 2.93 Å), 2 Fe at 2.73 Å and 2 Bi at 2.93 Å [cuboctahedron]", "Pd6": "4 Fe at 2.72 Å and 8 Pd (2 at 2.72, 2 at 2.73 and 4 at 2.77 Å) [cuboctahedron]", "Bi": "12 Pd (4 at 2.77 and 8 at 2.93 Å) [cuboctahedron]"}, "shortest_distances_of_other_pairs_Å": {"Fe–Fe": 3.77, "Bi–Bi": 3.92}, "lowest_mixture_of_other_formulas": [{"formula": "Fe2Pd7", "space_group": "Fmmm", "share_of_atoms": 0.675, "formation_energy_eV_per_atom": -0.157, "structure_is_by_analogy": true}, {"formula": "Pd5Bi2", "space_group": "C2/m", "share_of_atoms": 0.175, "formation_energy_eV_per_atom": -0.256, "structure_is_from": "the Materials Project"}, {"formula": "FePd2", "space_group": "I4/mmm", "share_of_atoms": 0.15, "formation_energy_eV_per_atom": -0.161, "structure_is_from": "Alexandria"}], "energy_above_that_mixture_meV_per_atom": 12}, "notes_on_the_results": {"notes": ["The formation energy is relative to ferromagnetic bcc Fe, fcc Pd (ferromagnetic in r²SCAN, unlike the real metal; the moments lower that metal by about 10 meV per Pd atom) and rhombohedral Bi.", "The magnetic order is undecided, since the lowest states are too close to rank with confidence."]}, "run_times": {"relaxation_and_ground_state": ["The learned potential PET-OMat, first guess at the structure, which DFT may not use (20 atoms): 9 s on 4 vCPUs (AMD EPYC).", "Our DFT code, r²SCAN single point, 2 runs (20 atoms): 21 s (32 k-points, spin-polarised) and 32 s (144 k-points, light settings) on 4 vCPUs (Intel Xeon).", "Our DFT code, r²SCAN single point, 35 runs (spin-polarised): from 10 s (20 atoms, 144 k-points, light settings) to 6.7 min (80 atoms, 64 k-points, light settings) on 16 vCPUs (Intel Xeon), summing to 36 min.", "Our DFT code, r²SCAN relaxation (20 atoms, 128 k-points, spin-polarised, 5 steps): 31 s on 16 vCPUs (Intel Xeon).", "Our DFT code, r²SCAN single point with band energies (20 atoms, 784 k-points, bands at 96 k-points, spin-polarised): 2.7 min on 16 vCPUs (Intel Xeon).", "Our DFT code, r²SCAN single point with density of states (20 atoms, 98 k-points, 784-point k-mesh for the density of states, spin-polarised): 60 s on 16 vCPUs (Intel Xeon).", "Our DFT code, r²SCAN+SOC single point with density of states (20 atoms, 98 k-points, 784-point k-mesh for the density of states): 3.0 min on 16 vCPUs (Intel Xeon).", "Together these used 12 vCPU-hours."]}}